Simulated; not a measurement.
{"formula": "C5H9ErN2O8", "space_group": "C222_1", "property": "electric field gradients and quadrupole couplings", "method": {"name": "r²SCAN+rVV10", "program": "our DFT code", "known_error": "In our tests on 74 crystals, 83 quadrupole couplings of various elements lay typically 10% from the measured ones, and within 25% four times in five, though small ones can be far off."}, "notes": ["The gradients are for atoms at rest. Vzz is the tensor's principal value of largest size. A coupling is the size of eQVzz/h, for the isotope's tabulated quadrupole moment Q (Stone, IAEA, INDC(NDS)-0833, 2021). A site's number counts its element's sites in the structure's order.", "Our tests had no ²H, and no ¹⁴N in a molecule. Where water or a CH₃, NH₃ or NH₄ group turns, a measured coupling is an average, and can be far smaller.", "Any hyperfine field from the 4f moments of Er is left out.", "The remaining notes are on the crystal's structure and ground state.", "Er is calculated as trivalent, with its 4f electrons held in the core, so their moment and levels are left out. Its PAW file is pslibrary's, regenerated with an added f projector that was set by agreement with VASP.", "The gap in r²SCAN+rVV10 is usually too narrow, but the 4f levels that are left out, above all Pr's and Tb's, can really lie inside a wide gap, and make the real one narrower still."], "caution": "Some of these results are doubtful; see the notes after them.", "values": {"sites": {"N": {"Vzz_1e21_V_per_m2": -5.0, "asymmetry": 0.49, "Vzz_axis": "at 89° to the line to its nearest atom, an H", "isotope": "14N", "quadrupole_coupling_size_MHz": 2.47, "highest_NQR_line_MHz": 2.16}, "H1": {"Vzz_1e21_V_per_m2": 2.52, "asymmetry": 0.01, "isotope": "2H", "quadrupole_coupling_size_MHz": 0.174, "highest_NQR_line_MHz": 0.131}, "H2": {"Vzz_1e21_V_per_m2": 2.5, "asymmetry": 0.03, "isotope": "2H", "quadrupole_coupling_size_MHz": 0.173, "highest_NQR_line_MHz": 0.131}, "H3": {"Vzz_1e21_V_per_m2": 2.53, "asymmetry": 0.02, "isotope": "2H", "quadrupole_coupling_size_MHz": 0.175, "highest_NQR_line_MHz": 0.132}, "H4": {"Vzz_1e21_V_per_m2": 3.12, "asymmetry": 0.14, "isotope": "2H", "quadrupole_coupling_size_MHz": 0.216, "highest_NQR_line_MHz": 0.169}, "H5": {"Vzz_1e21_V_per_m2": 2.52, "asymmetry": 0.04, "isotope": "2H", "quadrupole_coupling_size_MHz": 0.174, "highest_NQR_line_MHz": 0.133}, "H6": {"Vzz_1e21_V_per_m2": 3.12, "asymmetry": 0.14, "isotope": "2H", "quadrupole_coupling_size_MHz": 0.216, "highest_NQR_line_MHz": 0.169}, "Er": {"Vzz_1e21_V_per_m2": null}, "C1": {"Vzz_1e21_V_per_m2": 4.27, "asymmetry": 0.46}, "C2": {"Vzz_1e21_V_per_m2": 4.31, "asymmetry": 0.61}, "C3": {"Vzz_1e21_V_per_m2": 4.31, "asymmetry": 0.44}, "C4": {"Vzz_1e21_V_per_m2": 4.14, "asymmetry": 0.41}, "O1": {"Vzz_1e21_V_per_m2": -13.2, "asymmetry": 0.49, "isotope": "17O", "quadrupole_coupling_size_MHz": 8.18, "highest_NQR_line_MHz": 2.35}, "O2": {"Vzz_1e21_V_per_m2": -11.8, "asymmetry": 0.56, "isotope": "17O", "quadrupole_coupling_size_MHz": 7.33, "highest_NQR_line_MHz": 2.09}, "O3": {"Vzz_1e21_V_per_m2": -12.0, "asymmetry": 0.55, "isotope": "17O", "quadrupole_coupling_size_MHz": 7.45, "highest_NQR_line_MHz": 2.12}, "O4": {"Vzz_1e21_V_per_m2": -12.2, "asymmetry": 0.59, "isotope": "17O", "quadrupole_coupling_size_MHz": 7.57, "highest_NQR_line_MHz": 2.15}}}, "structure": {"cell": {"a": 6.579, "b": 18.25, "c": 8.317}, "sites": [["N", "8c", 0.1413, 0.0603, 0.1664], ["H", "4a", 0.7463, 0, 0], ["H", "4b", 0, 0.1532, 0.25], ["H", "4b", 0, 0.8117, 0.25], ["H", "8c", 0.16, 0.0048, 0.1725], ["H", "8c", 0.2034, 0.2092, 0.4449], ["H", "8c", 0.2388, 0.0913, 0.0997], ["Er", "4b", 0, 0.3567, 0.25], ["C", "4a", 0.5785, 0, 0], ["C", "4b", 0, 0.0935, 0.25], ["C", "4b", 0, 0.872, 0.25], ["C", "8c", 0.2322, 0.2558, 0.5265], ["O", "8c", 0.0128, 0.4492, 0.429], ["O", "8c", 0.1664, 0.0959, 0.727], ["O", "8c", 0.1735, 0.318, 0.4821], ["O", "8c", 0.1777, 0.2566, 0.1567]], "relaxed_in": "r²SCAN+rVV10", "starting_structure": "a measured one from the Crystallography Open Database"}, "ground_state": {"method": "r²SCAN+rVV10", "program": "our DFT code", "energy_above_hull_meV_per_atom": 123, "magnetic_order_without_4f_moments": "none"}, "notes_on_the_results": {"notes": ["In 10²¹ V/m², Vzz comes out as +8.94 (asymmetry 0.82) at Er. That isn't given as a value, since the 4f electrons are frozen as a round shell, which leaves out their own gradient.", "By Löwdin's projections, N's p orbital along the axis of Vzz holds 1.57 electrons, and the two across it 1.30 each on average. These counts move charge from anions to cations, so they compare only between sites with like neighbours, and to about 0.03 electron. In our tests such counts followed large changes of a gradient, but not always those of about 10%.", "Where the asymmetry is near 1, Vzz's sign and axis say little."]}, "run_times": {"this_property": ["Our DFT code, r²SCAN+rVV10 single point with electric field gradients (50 atoms, 72 k-points): 26 s on 16 vCPUs (AMD EPYC).", "Our DFT code, r²SCAN+rVV10 single point (50 atoms, 72 k-points): 39 s on 16 vCPUs (AMD EPYC).", "Together these used 17 vCPU-minutes."]}}